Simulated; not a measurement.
{"formula": "Ni3Pb2Se2", "space_group": "R-3m", "property": "band gap", "method": {"name": "HSE06, without phonons or spin–orbit coupling", "program": "dft", "known_error": "In our tests HSE06 left no gap in two magnets that are measured to have one of about 1 eV or more."}, "notes": ["The calculation keeps the crystal's symmetry, so it could miss a gap that needs orbitals or charges to order, or atoms to pair."], "caution": "Some of these results are doubtful; see the notes after them.", "structure": {"cell": {"a": 5.657, "c": 14.326}, "sites": [["Ni", "9d", 0.5, 0, 0.5], ["Pb", "3a", 0, 0, 0], ["Pb", "3b", 0, 0, 0.5], ["Se", "6c", 0, 0, 0.2782]], "relaxed_in": "r²SCAN", "starting_structure": "a measured one from the Crystallography Open Database"}, "values": {"band_gap_eV": 0.0, "sizes_of_the_largest_moments_within_atomic_spheres_μB": {"Ni": 0.53}}, "ground_state": {"method": "r²SCAN", "program": "dft", "energy_above_hull_meV_per_atom": 115, "band_gap_eV": 0.0, "band_gap_with_spin_orbit_eV": 0.0, "magnetic_order": "ferromagnetic", "kind_of_order_is_decided_in_this_method": false}, "notes_on_the_results": {"notes": ["Neither spin has a gap at the Fermi level in HSE06.", "HSE06's run for the gap ends with other moments than the ground state's: the net moment per formula unit goes from 0.31 to 1.25 μB and the moment on one Ni goes from 0.11 to 0.53 μB.", "The remaining notes are on the crystal's structure and ground state.", "The magnetic order is undecided, since the lowest states are too close to rank with confidence. DFT often gives a metal weak moments that the real one lacks, so this one's may not be real.", "The moments vanish in a run with spin–orbit coupling, so the magnetic order that is given may exist only without it."]}, "run_times": {"this_property": ["HSE06 single point with band energies, 2 runs (7 atoms, 5×5×5 k-mesh, bands at 8 k-points, spin-polarised): 4.0 to 7.2 min each on 16 vCPUs (AMD EPYC).", "PBEsol+U single point, 2 runs (7 atoms, 25 k-points, spin-polarised): 6 to 8 s each on 4 vCPUs (AMD EPYC).", "PBEsol+U search for the lowest filling of the orbitals (7 atoms, 25 k-points, spin-polarised, light settings): 22 s on 4 vCPUs (AMD EPYC).", "Together these used 3.0 vCPU-hours."]}}